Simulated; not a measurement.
{"formula": "WPt", "space_group": "Amm2", "property": "orbital make-up of the electronic states", "method": {"name": "r²SCAN, with Löwdin's projections of the states", "program": "our DFT code", "known_error": "In our tests on 61 crystals, our DFT code and VASP agreed within 0.05 eV on a centre and 1 point on a share nine times in ten, but another choice of orbitals often changes a share by 10 to 60% of itself, and typically moves a centre by 0.1 eV, or by 0.3 for an early metal's d and 0.7 for a metal's p."}, "notes": ["Our DFT code projects the states on free atoms' orbitals, made orthogonal by Löwdin's method, and our own script averages over energy, so counts and shares are approximate.", "A shell's centre is the mean energy of the middle 80% of its filled states, over all its element's atoms, and its marks are the means around their 10% and 90% points. Its count includes its share of the bonds, so a formally empty shell has one too.", "Energies are from the Fermi level, and states are counted down to −12 eV, or −17 for W 5d. A shell may have gaps between its marks, so its centre is a mean and needn't be a level. Weight in a distant band can pull a mark far out, and the centre too.", "Densities of states are of both spins, and are converged to about 5%, except beside narrow peaks and in dips. Those at the Fermi level are averaged over about 0.1 eV, so beside a steep edge they take in its tail.", "The rest of the states lies in shells that aren't named, such as most elements' outer s, or in no orbital, as between the atoms. Most metals' empty p shells aren't projected on, so their neighbours' counts and shares take in part of that weight.", "These states are calculated without spin–orbit coupling, which would split Pt 5d and W 5d."], "structure": {"cell": {"a": 4.49, "b": 8.467, "c": 4.845}, "sites": [["W", "2a", 0, 0, 0], ["W", "4e", 0.5, 0.168, 0.1487], ["Pt", "2b", 0.5, 0, 0.6422], ["Pt", "4d", 0, 0.1686, 0.486]], "relaxed_in": "r²SCAN", "starting_structure": "a calculated one from the Alexandria database"}, "values": {"filled_shells": {"W 5d": {"electrons_per_atom": 4.9, "centre_eV": -2.92, "lower_mark_eV": -6.4, "upper_mark_eV": -0.7}, "Pt 5d": {"electrons_per_atom": 8.8, "centre_eV": -4.46, "lower_mark_eV": -6.7, "upper_mark_eV": -1.8}}, "states_at_the_fermi_level_per_eV_per_atom": 0.58, "mean_states_per_eV_per_atom_in_ranges_from_the_fermi_level": {"−1.5 to 0 eV": 0.82, "−0.3 to 0 eV": 0.46, "0 to 0.3 eV": 0.59, "0 to 1.5 eV": 0.63}, "shares_at_the_fermi_level_percent": {"W 5d": 59, "Pt 5d": 27, "the rest": 13}, "states_at_the_fermi_level_per_eV_per_atom_of_its_element": {"W 5d": 0.68, "Pt 5d": 0.32}}, "ground_state": {"method": "r²SCAN", "program": "our DFT code", "energy_above_hull_meV_per_atom": 79, "magnetic_order": "none"}, "notes_on_the_results": {"notes": ["Within 1.5 eV of the Fermi level the density of states, per eV and atom and averaged over about 0.1 eV, is highest (1.17) at −1.35 eV. Within 1.5 eV of the Fermi level it is lowest (0.43) at −0.15 eV.", "The remaining notes are on the crystal's structure and ground state.", "Another structure of this formula, one built by analogy with a form of MoPt, in space group Pmma, lies 60 meV per atom below the crystal."]}, "run_times": {"this_property": ["Our DFT code, r²SCAN single point with density of states (6 atoms, 648 k-points, 3,840-point k-mesh for the density of states): 58 s on 16 vCPUs (Intel Xeon)."]}}